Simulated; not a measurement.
{"formula": "TlGdMnS3", "space_group": "Cmcm", "property": "Bader charges", "method": {"name": "r²SCAN+rVV10, with Bader's analysis of the density", "program": "our DFT code", "known_error": "In our tests on over 100 crystals, our DFT code's and VASP's mean charges of an element differed by 0.01 e in the median, and by about 0.3 e at most, in perchlorates, where our DFT code's match a calculation with all the electrons."}, "notes": ["A Bader charge is not an oxidation state: in a salt it's usually smaller, and in an alloy it also counts how the atoms share the space.", "Our own script averages the atoms' charges, and gives any maximum of the density on a bond between two like atoms of a non-metal or metalloid to those atoms.", "The values leave out spin–orbit coupling.", "The remaining notes are on the crystal's structure and ground state.", "Without a U, the gap in r²SCAN+rVV10 of a compound with moments on an open d shell can be several times too narrow.", "r²SCAN+rVV10 can choose the wrong magnetic order, or give one to a crystal that really has none."], "structure": {"cell": {"a": 4.023, "b": 13.741, "c": 10.747}, "sites": [["Tl", "4c", 0, 0.2577, 0.25], ["Gd", "4a", 0, 0, 0], ["Mn", "4c", 0, 0.544, 0.25], ["S", "4c", 0, 0.9447, 0.25], ["S", "8f", 0, 0.3706, 0.5611]], "relaxed_in": "r²SCAN+rVV10", "starting_structure": "a calculated one from the Open Quantum Materials Database"}, "values": {"mean_charges_e": {"Tl": 0.66, "Gd": 1.9, "Mn": 1.12, "S": -1.22}, "mean_basin_volumes_Å3": {"Tl": 30.0, "Gd": 16.5, "Mn": 12.6, "S": 29.8}}, "ground_state": {"method": "r²SCAN+rVV10", "program": "our DFT code", "energy_above_hull_meV_per_atom": 48, "magnetic_order": "antiferromagnetic"}, "run_times": {"this_property": ["Our DFT code, r²SCAN+rVV10 single point with Bader charges (24 atoms, 72 k-points, spin-polarised): 3.3 min on 16 vCPUs (Intel Xeon)."]}}